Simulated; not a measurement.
{"material": "amorphous SiO₂/largely crystalline HfO₂ with an oxide layer of 75% Ba and 25% Rb", "family": "dipole layers between amorphous silica and largely crystalline hafnia", "design": {"dopant": "Ba", "codopant": "Rb", "share": 25}, "added_cations_1e14_per_cm2": {"Ba": 5.44, "Rb": 1.81}, "method": "Learned potentials made this structure. NEP89 quenched the two films, and PET-MAD relaxed them, and then, with every mass set to 25 u, melted the middle of the stack at 5000 K, held it at 3200 K for 4.5 ps, cooled it to 1400 K in 9 ps and then to 100 K, and relaxed it. r²SCAN at 500 eV (PAW, Γ point, dipole correction) then relaxed it for up to 12 steps, towards 0.12 eV/Å. Atoms tagged 0 stayed where the potentials put them, and those tagged 2 moved as one body. The undoped stacks' and crystalline oxides' values were calculated beforehand in the DFT code, with the same PAW files. A threshold shift is the vacuum step of a blank, which is the same stack with a layer of HfO₂, less this stack's.", "check_against_measurements": "This method missed its check: for six elements, differences between mean shifts were 0.32 V off, where 0.25 was allowed and predicting no change gives 0.44. That supports a large change's direction, and not its size. The other quantities are unchecked. No measured shift was compared for Ba. No measured shift was compared for Rb.", "limits": "There is no silicon channel, gate metal or fixed charge, and the layer was put at the interface by hand. The potentials have no explicit long-range electrostatics. PET-MAD's energies favour large dipoles more than r²SCAN's do, so it probably exaggerates differences between layers. The slab's free faces can set its gap. The melt's height is fixed by an assumed volume for each oxide, which the added thickness mostly repeats.", "note": "This is one small glass. Its step scatters from glass to glass by 0.6 to 1.2 V, depending on the layer, so only the mean of many is a prediction. A state's shares are as the DFT code divides it among the atoms, and another division would give other shares.", "zero_of_the_shifts": "The blank only adds HfO₂ to HfO₂, which should shift nothing, yet its vacuum step lies 0.26 ± 0.05 V from that of the stack with no layer, for an unknown cause. So the zero of these shifts is unsure by about that much, and those from the blank were mostly more negative than the measured ones.", "threshold_shift_of_all_cells_V": {"mean": -1.419, "standard_error": 0.091, "cells": 123, "mean_from_the_stack_with_no_layer": -1.155}, "r2SCAN": {"vacuum_step_hafnia_less_silica_eV": 0.766, "slab_gap_eV": 3.618, "highest_filled_state_shares": {"Si": 0.0, "O": 0.95, "Hf": 0.05, "Rb": 0.0, "Ba": 0.0}, "lowest_empty_state_shares": {"Si": 0.26, "O": 0.68, "Hf": 0.0, "Rb": 0.01, "Ba": 0.04}, "threshold_shift_V": -2.679, "largest_force_left_eV_per_angstrom": 0.108, "dopants": {"Ba": {"effective_coordination_number": 5.86, "oxygen_bond_angstrom": 2.707, "share_of_its_oxygens_on_Si": 0.55, "share_of_its_oxygens_on_Hf": 0.48}, "Rb": {"effective_coordination_number": 4.92, "oxygen_bond_angstrom": 2.805, "share_of_its_oxygens_on_Si": 0.5, "share_of_its_oxygens_on_Hf": 0.6}}, "Si_O_Si_bridges": 44, "oxygens_on_one_Si": 8, "O_O_bonds": 0}, "structure_from_the_learned_potentials": {"cell_angstrom": [10.5, 10.5, 30.0], "elements": "Si Si O O O O Si Si O Si Si Si O O Si O O O O O Si Si Si O Si Si O O Si Si O Si O O O O O Si Si O O O O O O O O O O O Si O Si O O O Si O O O Si O O O O O O O O Si Si O O O O O O O O Hf Hf O Hf Hf O O Hf O O Hf Hf O O O Hf O O O O O O O Hf O O Hf Hf Hf Hf O O Hf Hf O O O Hf Hf O O O O O O Hf O O Hf Hf O O O O Hf O O Hf O O O Hf O Hf O O Rb O Ba Ba O Ba O Ba O O Rb O Ba Ba", "tags": "010100010111011111010101011000001110111100011011101101011010000110011010122222112222222112211212121211111112222112212221112122121212211111221111111111111111111", "positions_angstrom": [[0.085, 1.847, 6.489], [0.996, 8.023, 9.453], [5.733, 1.923, 9.152], [1.378, 2.694, 11.577], [9.48, 2.924, 5.858], [9.494, 8.159, 6.429], [8.336, 3.964, 6.485], [10.209, 9.389, 11.585], [6.788, 7.422, 6.2], [1.502, 1.264, 12.346], [6.702, 1.92, 10.46], [10.46, 6.503, 14.408], [6.843, 3.628, 5.91], [3.211, 6.914, 11.935], [4.524, 7.755, 11.615], [3.032, 4.763, 13.602], [5.74, 6.888, 12.296], [9.55, 9.266, 13.048], [8.656, 5.58, 6.381], [7.432, 7.879, 14.071], [0.212, 9.227, 6.78], [0.457, 3.931, 11.259], [4.4, 2.756, 8.757], [9.683, 6.566, 12.961], [8.275, 7.118, 6.861], [8.954, 7.299, 9.855], [0.998, 8.527, 10.996], [4.267, 8.167, 5.418], [3.259, 9.254, 6.168], [3.869, 7.798, 8.536], [1.657, 8.867, 6.057], [5.261, 3.991, 6.171], [6.759, 3.288, 11.279], [8.35, 6.106, 10.802], [10.349, 5.124, 15.192], [4.216, 2.88, 5.546], [4.544, 9.195, 12.272], [4.627, 0.324, 12.415], [6.586, 6.539, 13.708], [3.931, 3.563, 10.03], [1.594, 2.156, 5.94], [10.28, 0.24, 6.293], [2.362, 7.375, 8.964], [4.729, 7.799, 9.956], [0.35, 0.369, 11.516], [8.092, 7.309, 8.481], [8.282, 1.746, 9.816], [3.082, 0.816, 12.045], [9.603, 4.048, 12.255], [3.715, 9.208, 7.739], [8.791, 5.455, 12.244], [9.011, 8.756, 10.584], [5.203, 6.975, 6.097], [7.481, 5.266, 13.155], [8.313, 3.641, 8.066], [4.964, 0.784, 13.902], [8.774, 8.812, 14.42], [0.012, 2.103, 8.091], [10.414, 6.825, 9.374], [4.516, 6.73, 7.537], [3.172, 1.799, 6.217], [5.078, 5.465, 5.472], [3.427, 1.845, 7.828], [1.262, 5.297, 11.581], [10.185, 3.803, 9.851], [3.462, 0.288, 5.661], [4.916, 3.97, 7.784], [9.854, 7.811, 15.201], [5.888, 0.806, 11.422], [9.313, 2.744, 8.959], [2.273, 5.851, 12.762], [0.502, 9.185, 8.399], [5.753, 2.586, 20.797], [4.332, 4.295, 22.769], [1.855, 2.54, 24.527], [4.664, 6.045, 24.581], [9.914, 2.537, 24.582], [1.855, 6.042, 24.528], [4.202, 3.249, 16.271], [9.618, 5.951, 19.297], [3.221, 9.542, 23.054], [7.104, 9.543, 24.526], [5.809, 7.791, 24.156], [0.558, 4.287, 24.157], [4.332, 0.793, 22.77], [1.804, 7.792, 22.568], [0.557, 7.788, 24.155], [4.244, 9.759, 17.01], [0.422, 4.296, 18.767], [0.56, 0.788, 24.157], [8.472, 9.54, 23.054], [0.393, 7.343, 18.654], [5.804, 5.884, 20.401], [9.584, 0.789, 22.769], [4.315, 2.525, 19.393], [7.054, 7.788, 22.568], [5.41, 8.185, 19.437], [1.855, 9.54, 24.527], [2.969, 6.093, 20.894], [7.106, 6.043, 24.528], [8.39, 4.283, 18.905], [2.976, 9.606, 20.859], [6.954, 4.222, 20.363], [2.915, 7.852, 18.875], [0.392, 1.192, 18.568], [1.504, 7.838, 20.372], [1.685, 4.318, 20.474], [3.221, 6.044, 23.054], [5.807, 0.791, 24.156], [4.663, 9.541, 24.581], [7.102, 2.54, 24.526], [4.064, 9.637, 18.908], [5.694, 4.394, 16.61], [9.915, 6.038, 24.579], [1.804, 4.291, 22.571], [5.816, 3.777, 18.565], [8.471, 2.538, 23.055], [8.472, 6.039, 23.054], [4.661, 2.544, 24.582], [7.82, 9.544, 20.802], [3.008, 2.577, 20.946], [3.198, 4.312, 19.054], [9.582, 4.287, 22.77], [8.314, 2.558, 20.918], [3.221, 2.543, 23.054], [7.054, 0.79, 22.57], [8.414, 10.042, 15.358], [5.806, 4.292, 24.158], [9.649, 2.599, 19.242], [7.052, 4.292, 22.571], [8.279, 5.955, 20.95], [1.804, 0.793, 22.569], [9.582, 7.79, 22.767], [7.067, 7.651, 20.401], [5.499, 0.642, 19.169], [0.452, 5.999, 20.811], [7.074, 0.912, 20.386], [2.991, 0.979, 18.91], [4.333, 7.793, 22.767], [9.914, 9.538, 24.581], [1.533, 0.771, 20.358], [0.456, 9.562, 20.33], [4.225, 6.317, 19.222], [8.178, 1.198, 18.74], [1.501, 6.798, 13.917], [2.373, 1.01, 16.142], [1.049, 1.415, 13.859], [9.286, 2.722, 14.586], [2.147, 4.837, 16.577], [6.974, 3.221, 15.619], [6.21, 0.728, 16.267], [0.484, 2.57, 20.756], [9.568, 9.456, 17.995], [5.745, 5.888, 14.886], [4.479, 5.978, 17.295], [3.858, 7.934, 15.207], [8.186, 7.372, 18.811], [5.901, 5.196, 9.886], [5.073, 3.384, 13.349]]}, "structure_after_r2SCAN": {"cell_angstrom": [10.5, 10.5, 30.0], "elements": "Si Si O O O O Si Si O Si Si Si O O Si O O O O O Si Si Si O Si Si O O Si Si O Si O O O O O Si Si O O O O O O O O O O O Si O Si O O O Si O O O Si O O O O O O O O Si Si O O O O O O O O Hf Hf O Hf Hf O O Hf O O Hf Hf O O O Hf O O O O O O O Hf O O Hf Hf Hf Hf O O Hf Hf O O O Hf Hf O O O O O O Hf O O Hf Hf O O O O Hf O O Hf O O O Hf O Hf O O Rb O Ba Ba O Ba O Ba O O Rb O Ba Ba", "tags": "010100010111011111010101011000001110111100011011101101011010000110011010122222112222222112211212121211111112222112212221112122121212211111221111111111111111111", "positions_angstrom": [[0.085, 1.847, 6.489], [1.002, 8.024, 9.444], [5.733, 1.923, 9.152], [1.422, 2.736, 11.426], [9.48, 2.924, 5.858], [9.494, 8.159, 6.429], [8.336, 3.964, 6.485], [10.236, 9.444, 11.49], [6.788, 7.422, 6.2], [1.524, 1.288, 12.16], [6.73, 1.931, 10.437], [10.509, 6.62, 14.3], [6.843, 3.628, 5.91], [3.306, 6.904, 11.874], [4.577, 7.809, 11.56], [2.982, 4.779, 13.547], [5.853, 6.99, 12.159], [9.591, 9.385, 12.949], [8.656, 5.58, 6.381], [7.498, 7.979, 13.961], [0.212, 9.227, 6.78], [0.491, 3.981, 11.194], [4.4, 2.756, 8.757], [9.736, 6.651, 12.849], [8.275, 7.118, 6.861], [8.976, 7.303, 9.831], [1.018, 8.528, 10.982], [4.267, 8.167, 5.418], [3.259, 9.254, 6.168], [3.869, 7.798, 8.536], [1.657, 8.867, 6.057], [5.261, 3.991, 6.171], [6.812, 3.319, 11.213], [8.382, 6.099, 10.75], [10.398, 5.248, 15.084], [4.216, 2.88, 5.546], [4.545, 9.24, 12.224], [4.616, 0.375, 12.332], [6.658, 6.645, 13.585], [3.948, 3.568, 10.032], [1.594, 2.156, 5.94], [10.28, 0.24, 6.293], [2.362, 7.375, 8.964], [4.762, 7.847, 9.908], [0.378, 0.412, 11.302], [8.092, 7.309, 8.481], [8.299, 1.729, 9.794], [3.096, 0.829, 11.848], [9.677, 4.096, 12.234], [3.715, 9.208, 7.739], [8.852, 5.494, 12.202], [9.038, 8.773, 10.52], [5.203, 6.975, 6.097], [7.535, 5.344, 13.09], [8.313, 3.641, 8.066], [4.884, 0.881, 13.81], [8.82, 8.926, 14.315], [0.012, 2.103, 8.091], [10.428, 6.824, 9.339], [4.516, 6.73, 7.537], [3.172, 1.799, 6.217], [5.078, 5.465, 5.472], [3.427, 1.845, 7.828], [1.304, 5.35, 11.485], [10.162, 3.841, 9.816], [3.462, 0.288, 5.661], [4.916, 3.97, 7.784], [9.912, 7.934, 15.076], [5.932, 0.824, 11.396], [9.313, 2.744, 8.959], [2.297, 5.901, 12.684], [0.502, 9.185, 8.399], [5.924, 2.785, 20.53], [4.506, 4.505, 22.467], [2.029, 2.75, 24.224], [4.838, 6.255, 24.278], [10.088, 2.748, 24.279], [2.029, 6.252, 24.225], [4.349, 3.399, 16.059], [9.781, 6.158, 18.977], [3.395, 9.752, 22.751], [7.278, 9.753, 24.223], [5.983, 8.001, 23.853], [0.732, 4.497, 23.854], [4.506, 1.003, 22.468], [1.978, 8.002, 22.266], [0.731, 7.998, 23.853], [4.399, 9.954, 16.767], [0.592, 4.493, 18.46], [0.734, 0.998, 23.854], [8.646, 9.751, 22.751], [0.564, 7.547, 18.346], [5.987, 6.08, 20.108], [9.758, 0.999, 22.466], [4.48, 2.714, 19.142], [7.228, 7.998, 22.266], [5.568, 8.382, 19.176], [2.029, 9.75, 24.224], [3.128, 6.312, 20.599], [7.28, 6.254, 24.226], [8.551, 4.486, 18.583], [3.139, 9.814, 20.564], [7.131, 4.421, 20.079], [3.075, 8.055, 18.578], [0.557, 1.423, 18.25], [1.663, 8.036, 20.076], [1.844, 4.522, 20.187], [3.394, 6.254, 22.752], [5.981, 1.001, 23.854], [4.837, 9.751, 24.278], [7.276, 2.75, 24.223], [4.219, 9.829, 18.663], [5.825, 4.564, 16.398], [10.089, 6.249, 24.276], [1.978, 4.501, 22.268], [5.992, 3.936, 18.308], [8.645, 2.748, 22.752], [8.645, 6.249, 22.751], [4.835, 2.754, 24.28], [7.996, 9.749, 20.47], [3.162, 2.768, 20.657], [3.377, 4.509, 18.805], [9.756, 4.497, 22.468], [8.49, 2.764, 20.611], [3.395, 2.753, 22.751], [7.228, 1.0, 22.267], [8.463, 10.168, 15.229], [5.98, 4.502, 23.855], [9.818, 2.813, 18.952], [7.225, 4.503, 22.268], [8.46, 6.163, 20.638], [1.978, 1.003, 22.266], [9.756, 8.0, 22.464], [7.241, 7.849, 20.105], [5.665, 0.82, 18.913], [0.612, 6.202, 20.499], [7.251, 1.12, 20.097], [3.159, 1.183, 18.63], [4.507, 8.003, 22.465], [10.088, 9.749, 24.278], [1.7, 0.986, 20.073], [0.633, 9.776, 20.031], [4.396, 6.537, 18.975], [8.317, 1.435, 18.422], [1.547, 6.905, 13.791], [2.535, 1.175, 15.889], [1.071, 1.414, 13.668], [9.43, 2.803, 14.622], [2.293, 4.996, 16.367], [7.077, 3.386, 15.36], [6.342, 0.92, 16.156], [0.644, 2.777, 20.463], [9.712, 9.664, 17.767], [5.754, 6.013, 14.71], [4.63, 6.145, 17.059], [3.894, 8.101, 15.097], [8.329, 7.557, 18.494], [5.936, 5.22, 9.871], [5.092, 3.448, 13.277]]}, "run_times": ["melt and quench of 2 cells with the learned potential PET-MAD, 64 runs (159 atoms): 1,761 to 6,635 s each on 4 vCPUs (AMD EPYC, Intel Xeon).", "r²SCAN relaxation, 123 runs (159 atoms): 126 to 4,817 s each on 16 vCPUs (AMD EPYC, Intel Xeon).", "HSE06 single point, 4 runs (159 atoms): 655 to 1,001 s each on 16 vCPUs (Intel Xeon)."]}